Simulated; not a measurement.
{"material": "Pm-3m LaSn₃(110) on Fddd TiGe₂(111)", "family": "joints between two conductors", "design": {"substrate": "TiGe2", "film": "LaSn3", "fit": 1}, "method": "One abrupt interface between two stoichiometric slabs in vacuum, at 0 K, with the film strained to the substrate. Indices are on the axes of each space group's standard setting. Each crystal was relaxed beforehand in r²SCAN+rVV10 in VASP. The learned potential PET-MAD ranked its faces and endings, and with D3 chose the arrangement, and but for magnetic metals and some other magnets set the film's thinning and inner displacements and each slab's far face, which DFT holds as they are. r²SCAN+rVV10 in our DFT code (PAW, 480 eV, dipole correction) relaxed up to 6 Å on each side of the interface, and the same atoms of each slab alone, for up to three pairs of endings. The values are those of the pair with the highest work of separation less the cost of its two cuts, which is the potential's less what the bare slabs gain in DFT.", "check_against_measurements": {"summary": "The works were compared with published values for 30 pairs. The 6 pairs of solid elements, whose values rest on estimated surface energies, were 0.27 J/m² off (root mean square), but the 24 of a metal on a carbide, nitride or boride, mostly measured as liquid drops and then raised by 28% (the median by which the solid metals' calculated surface energies exceed their liquids' measured surface tensions), were 1.3 J/m² too high on average, and their differences hardly beat predicting none (1.15 against 1.26 J/m²). The work functions of 41 faces, nearly all of elements, were 0.31 eV off, and 0.11 eV too low on average. Works between other compounds, and the distance, are unchecked. About a fifth of the library was added after this comparison: most of its magnets, ordered alloys and semimetals, every crystal of over 24 atoms, and those with Pr, Nd or a noble gas.", "properties": {"work of separation": {"bar": "missed, with an error in a change of 1.18 J/m², against a bar of 0.45 and 1.44 for predicting no change", "least_change_taken_as_resolved": "1.45 J/m²"}, "contact potential": {"bar": "missed, with an error in a change of 0.41 eV, against a bar of 0.30 and 0.82 for predicting no change", "least_change_taken_as_resolved": "0.45 eV"}}}, "warnings": ["Nothing tests how far the two crystals would react in time, or whether this interface could be grown. Other faces, endings or oxygen contents can give very different values."], "substrate": {"formula": "TiGe2", "space_group": "Fddd", "lattice_lengths_A": [5.016, 8.589, 8.74], "face": "(111)", "cells_in_the_ending": 1, "outer_planes_before_relaxing": "Ge, Ge at 1.0 Å, Ti at 1.3 Å, Ti at 2.3 Å", "on_the_relaxed_bare_face": "each element's outermost atom lies at a depth of 0.0 Å for Ge and 1.1 Å for Ti", "bare_work_function_eV": 4.46}, "film": {"formula": "LaSn3", "space_group": "Pm-3m", "lattice_lengths_A": [4.781, 4.781, 4.781], "face": "(110)", "cells_in_the_ending": 1, "outer_planes_before_relaxing": "LaSn, Sn₂ at 1.7 Å", "on_the_relaxed_bare_face": "each element's outermost atom lies at a depth of 0.0 Å for Sn and 0.4 Å for La", "note": "The lattice lengths are the unstrained crystal's, and the bare levels the strained film's.", "bare_work_function_eV": 3.38}, "fit": "3 cells of LaSn₃(110) on 4 of TiGe₂(111), with [1-11] along [2-1-1], in 97.0 Å² and 120 atoms; the film is strained by +4.7% and −4.4% in the plane and +0.3% along its normal", "values": {"work_of_separation_J_per_m2": 1.51, "shortest_distance_across_A": 2.68, "contact_potential_eV": -1.08}, "standard_errors": {}, "definitions": {"work_of_separation_J_per_m2": "The energy to part the interface into two relaxed slabs, with the film still strained.", "shortest_distance_across_A": "The shortest distance between an atom of the substrate and one of the film.", "contact_potential_eV": "The film's work function less the substrate's, on the bare faces that join."}, "search": ["the learned potential PET-MAD, with D3's dispersion, relaxed 32 placings of 3 pairs of endings, and has a work of separation of 1.60 J/m² for this one", "TiGe₂ ends, before relaxing and in one cell of its face, in Ge, Ge at 1.0 Å, Ti at 1.3 Å, Ti at 2.3 Å", "LaSn₃ ends, before relaxing and in one cell of its face, in LaSn, Sn₂ at 1.7 Å"], "other_endings": ["in the same DFT with LaSn₃ ending in Sn₂, LaSn at 1.7 Å, which ranks 0.11 J/m² behind: contact potential −0.21 eV and work of separation 1.40 J/m², with a bare work function of 4.25 eV for LaSn₃ and Sn–Ge nearest across (its joined cell's furthest atom, of Sn, moved 1.16 Å)", "in the same DFT with LaSn₃ ending in Sn, LaSn at 1.7 Å (the cut goes through a plane of Sn₂, and leaves it partly filled, with Sn), which ranks 0.14 J/m² behind: contact potential −0.34 eV and work of separation 1.38 J/m², with a bare work function of 4.12 eV for LaSn₃ and Sn–Ge nearest across (its joined cell's furthest atom, of Ge, moved 2.76 Å; less sure, for a rearranged joined cell)"], "bonding": "shortest distance across 2.68 Å (Sn–Ge, the film's atom first); contacts within 1.17 times their covalent radii and 0.7 Å of both atoms' shortest: Sn–Ge 8.2 per nm² at 2.68–2.94 Å, La–Ge 9.3 per nm² at 3.01–3.33 Å, Sn–Ti 4.1 per nm² at 3.06–3.48 Å, La–Ti 1.0 per nm² at 3.42 Å", "structure": {"cell_A": [[6.238, 4.877, 0.0], [-7.417, 9.754, 0.0], [0.0, 0.0, 38.4]], "symbols": "Ge Ge Ti Ti Ge Ge Ge Ge Ti Ti Ge Ge Ge Ge Ti Ti Ge Ge Ge Ge Ti Ti Ge Ge Ge Ge Ti Ti Ge Ge Ge Ge Ti Ti Ge Ge Ge Ge Ti Ti Ge Ge Ge Ge Ti Ti Ge Ge Ge Ge Ti Ti Ge Ge Ge Ge Ti Ti Ge Ge Ge Ge Ti Ti Ge Ge Ge Ge Ti Ti Ge Ge Sn Sn La Sn Sn Sn La Sn Sn Sn La Sn Sn Sn La Sn Sn Sn La Sn Sn Sn La Sn Sn Sn La Sn Sn Sn La Sn Sn Sn La Sn Sn Sn La Sn Sn Sn La Sn Sn Sn La Sn", "substrate_atoms": 72, "positions_from_the_learned_potential_A": [[-2.41, 7.51, 7.2], [-0.98, 5.35, 7.84], [0.14, 7.7, 8.27], [-2.32, 9.71, 9.15], [-2.32, 7.08, 9.65], [0.13, 9.08, 10.46], [0.16, 6.47, 10.8], [-2.36, 8.44, 11.82], [-2.37, 5.82, 12.1], [0.11, 7.75, 13.07], [0.02, 5.19, 13.47], [-2.48, 7.09, 14.38], [-1.11, 9.33, 14.71], [0.06, 6.41, 15.91], [1.3, 8.68, 15.99], [-2.41, 5.72, 17.05], [-1.42, 8.11, 17.25], [0.39, 5.16, 18.37], [-1.15, 12.39, 7.2], [0.29, 10.23, 7.84], [-4.84, 7.7, 8.27], [-7.29, 9.71, 9.15], [-1.06, 11.96, 9.65], [-4.84, 9.08, 10.46], [-4.82, 6.47, 10.8], [-1.09, 13.32, 11.82], [-1.1, 10.7, 12.1], [-4.86, 7.76, 13.08], [1.33, 10.06, 13.48], [-1.14, 11.96, 14.34], [-6.09, 9.35, 14.76], [-4.87, 6.44, 15.99], [-3.69, 8.73, 15.97], [-1.14, 10.64, 16.93], [-0.26, 13.02, 17.26], [1.31, 9.9, 18.25], [1.3, 2.63, 7.2], [-4.68, 10.23, 7.84], [-3.57, 12.58, 8.27], [1.39, 4.83, 9.15], [1.39, 2.21, 9.65], [3.84, 4.21, 10.46], [-3.55, 11.34, 10.8], [1.35, 3.56, 11.82], [-6.08, 10.7, 12.1], [-3.58, 12.63, 13.05], [-3.68, 10.05, 13.41], [1.22, 2.2, 14.36], [2.53, 4.48, 14.59], [-3.51, 11.26, 15.71], [-2.46, 13.6, 15.85], [-6.19, 10.62, 17.05], [2.43, 3.11, 16.93], [-3.58, 10.29, 18.25], [2.56, 7.51, 7.2], [4.0, 5.35, 7.84], [-1.13, 2.83, 8.27], [-3.58, 4.83, 9.15], [2.65, 7.08, 9.65], [-1.13, 4.21, 10.46], [-1.11, 1.59, 10.8], [2.62, 8.44, 11.82], [2.61, 5.82, 12.1], [-1.16, 2.89, 13.08], [5.03, 5.19, 13.43], [2.51, 7.09, 14.35], [-2.43, 4.47, 14.75], [5.08, 6.39, 15.83], [-0.01, 3.82, 16.0], [2.52, 5.66, 16.83], [3.72, 7.99, 17.21], [4.62, 4.92, 18.36], [-2.81, 5.08, 31.2], [0.93, 5.07, 31.2], [-0.74, 2.63, 29.65], [2.18, 7.51, 29.85], [0.71, 5.07, 27.99], [-2.57, 5.07, 27.99], [2.19, 7.51, 26.36], [-0.73, 2.63, 26.36], [-2.59, 5.07, 24.66], [0.72, 5.07, 24.67], [-0.75, 2.68, 23.05], [2.14, 7.46, 23.07], [0.65, 5.1, 21.51], [-2.74, 5.04, 21.45], [2.3, 7.3, 19.79], [-0.57, 2.45, 19.29], [-3.2, 9.96, 31.2], [0.54, 9.94, 31.2], [-1.13, 7.51, 29.65], [-4.45, 7.51, 29.85], [0.32, 9.94, 27.99], [-2.96, 9.95, 27.99], [-4.44, 7.51, 26.36], [-1.13, 7.51, 26.36], [-2.99, 9.95, 24.66], [0.33, 9.94, 24.67], [-1.18, 7.6, 22.99], [-4.47, 7.38, 22.96], [0.29, 9.86, 21.07], [-3.13, 9.95, 21.37], [-4.61, 7.66, 19.63], [-1.22, 6.97, 19.69], [3.82, 5.08, 31.2], [-6.09, 9.94, 31.2], [-1.53, 12.39, 29.65], [2.58, 2.63, 29.85], [-6.32, 9.94, 27.99], [4.06, 5.07, 27.99], [2.58, 2.63, 26.36], [-1.52, 12.38, 26.36], [4.04, 5.07, 24.66], [-6.3, 9.94, 24.67], [-1.5, 12.34, 22.95], [2.58, 2.54, 23.11], [-6.38, 10.02, 21.32], [4.12, 5.12, 21.55], [2.52, 2.91, 19.95], [-1.73, 12.15, 19.49]], "relaxed_positions_A": [[-2.41, 7.51, 7.2], [-0.98, 5.35, 7.84], [0.14, 7.7, 8.27], [-2.32, 9.71, 9.15], [-2.32, 7.08, 9.65], [0.13, 9.08, 10.46], [0.16, 6.47, 10.8], [-2.36, 8.44, 11.82], [-2.37, 5.82, 12.1], [0.11, 7.76, 13.09], [0.05, 5.2, 13.5], [-2.47, 7.08, 14.4], [-1.12, 9.33, 14.73], [0.03, 6.46, 15.93], [1.29, 8.69, 15.98], [-2.42, 5.76, 17.06], [-1.54, 8.2, 17.38], [0.41, 5.21, 18.36], [-1.15, 12.39, 7.2], [0.29, 10.23, 7.84], [-4.84, 7.7, 8.27], [-7.29, 9.71, 9.15], [-1.06, 11.96, 9.65], [-4.84, 9.08, 10.46], [-4.82, 6.47, 10.8], [-1.09, 13.32, 11.82], [-1.1, 10.7, 12.1], [-4.86, 7.77, 13.08], [1.34, 10.07, 13.5], [-1.14, 11.95, 14.36], [-6.12, 9.35, 14.73], [-4.87, 6.45, 16.02], [-3.72, 8.75, 15.97], [-1.14, 10.68, 16.91], [-0.23, 13.06, 17.26], [1.27, 9.92, 18.26], [1.3, 2.63, 7.2], [-4.68, 10.23, 7.84], [-3.57, 12.58, 8.27], [1.39, 4.83, 9.15], [1.39, 2.21, 9.65], [3.84, 4.21, 10.46], [-3.55, 11.34, 10.8], [1.35, 3.56, 11.82], [-6.08, 10.7, 12.1], [-3.58, 12.64, 13.06], [-3.66, 10.07, 13.43], [1.25, 2.21, 14.37], [2.54, 4.47, 14.62], [-3.55, 11.3, 15.74], [-2.44, 13.61, 15.87], [-6.12, 10.65, 17.01], [2.46, 3.18, 17.03], [-3.48, 10.29, 18.27], [2.56, 7.51, 7.2], [4.0, 5.35, 7.84], [-1.13, 2.83, 8.27], [-3.58, 4.83, 9.15], [2.65, 7.08, 9.65], [-1.13, 4.21, 10.46], [-1.11, 1.59, 10.8], [2.62, 8.44, 11.82], [2.61, 5.82, 12.1], [-1.16, 2.9, 13.1], [5.03, 5.2, 13.45], [2.52, 7.09, 14.36], [-2.44, 4.48, 14.76], [5.09, 6.41, 15.85], [-0.01, 3.84, 16.01], [2.53, 5.7, 16.86], [3.7, 8.04, 17.24], [4.6, 4.96, 18.42], [-2.78, 5.13, 31.3], [0.96, 5.12, 31.3], [-0.72, 2.69, 29.75], [2.21, 7.56, 29.96], [0.73, 5.12, 28.09], [-2.54, 5.12, 28.09], [2.21, 7.56, 26.46], [-0.71, 2.68, 26.47], [-2.57, 5.12, 24.77], [0.74, 5.12, 24.77], [-0.75, 2.73, 23.16], [2.18, 7.52, 23.15], [0.72, 5.15, 21.6], [-2.68, 5.11, 21.44], [2.31, 7.36, 19.83], [-0.57, 2.57, 19.2], [-3.17, 10.01, 31.3], [0.56, 9.99, 31.3], [-1.11, 7.56, 29.75], [-4.42, 7.56, 29.96], [0.34, 10.0, 28.09], [-2.94, 10.0, 28.09], [-4.42, 7.56, 26.46], [-1.1, 7.56, 26.47], [-2.96, 10.0, 24.77], [0.35, 10.0, 24.77], [-1.13, 7.6, 23.12], [-4.42, 7.42, 23.02], [0.32, 9.9, 21.17], [-3.06, 9.99, 21.38], [-4.56, 7.69, 19.63], [-1.13, 7.02, 19.75], [3.85, 5.13, 31.3], [-6.07, 9.99, 31.3], [-1.5, 12.44, 29.75], [2.6, 2.69, 29.96], [-6.29, 10.0, 28.09], [4.09, 5.12, 28.09], [2.6, 2.68, 26.46], [-1.5, 12.44, 26.47], [4.06, 5.12, 24.77], [-6.28, 10.0, 24.77], [-1.46, 12.36, 23.06], [2.61, 2.6, 23.22], [-6.35, 10.06, 21.42], [4.16, 5.15, 21.57], [2.52, 2.92, 20.03], [-1.7, 12.23, 19.49]], "largest_force_eV_per_A": 0.028}, "run_times": ["structure search with the learned potential PET-MAD and D3 (120 atoms): 201 s on 16 vCPUs (AMD EPYC).", "r²SCAN+rVV10 relaxation of a slab in our DFT code, 7 runs (48 to 120 atoms): 69 to 543 s each on 16 vCPUs (Intel Xeon).", "r²SCAN+rVV10 single point of a slab in our DFT code, 3 runs (120 atoms): 157 to 161 s each on 60 vCPUs (AMD EPYC, Intel Xeon).", "r²SCAN+rVV10 single point of a slab in our DFT code, 4 runs (48 to 72 atoms): 74 to 146 s each on 16 vCPUs (Intel Xeon)."]}